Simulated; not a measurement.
{"material": "amorphous Si₅₁Ca₄₉ oxide", "nominal_atomic_percent": {"Ca": 19.52, "O": 60.16, "Si": 20.32}, "how_its_cells_were_made": "The learned potential PET-MAD-S 1.6 cooled 6 melts of about 98 atoms (starting temperature 3700 to 4000 K) at 82 to 87 K/ps, with its pressure corrected to DFT's, to 45% of their starting temperature, and then to 300 K in a few ps. VASP, in r²SCAN+rVV10 without spin, then relaxed each glass's atoms and volume at 0 K. Springs kept the hot anions from pairing. So fast a quench leaves more disorder than a real glass has, and the composition may really crystallise or unmix.", "cell": "Number 2 of 6. One cell's values scatter about the glass's.", "atoms_in_the_cell": {"Ca": 19, "O": 59, "Si": 20}, "structure": {"method": "A learned potential's quench, last relaxed in r²SCAN+rVV10 by our DFT code.", "cubic_cell_side_angstrom": 10.963, "positions_angstrom": {"Ca": [[4.07, 3.5, 2.16], [7.42, 7.68, 5.59], [1.35, 9.23, 1.04], [0.88, 3.14, 0.39], [4.38, 5.08, 6.27], [3.68, 8.27, 3.25], [10.13, 2.84, 8.51], [2.19, 7.79, 6.82], [6.76, 3.95, 10.42], [3.89, 6.2, 10.49], [9.56, 8.69, 2.9], [9.28, 10.85, 10.37], [10.24, 8.58, 7.67], [6.34, 8.54, 0.23], [5.74, 1.97, 4.82], [2.33, 1.68, 6.19], [9.23, 0.44, 5.96], [9.2, 3.9, 2.93], [9.58, 6.62, 10.63]], "O": [[8.15, 7.54, 1.32], [0.38, 6.96, 0.92], [8.38, 8.59, 9.53], [4.59, 8.24, 9.78], [8.35, 4.95, 1.02], [10.01, 4.6, 5.14], [2.62, 1.62, 1.36], [0.92, 8.9, 3.34], [10.31, 10.63, 1.42], [3.12, 10.26, 2.25], [3.77, 1.75, 3.58], [0.77, 6.93, 8.54], [2.86, 7.32, 1.43], [0.04, 9.81, 9.39], [2.12, 10.8, 10.43], [0.2, 9.74, 5.82], [9.19, 6.8, 4.07], [6.11, 6.17, 0.36], [2.33, 4.83, 0.98], [8.23, 9.52, 7.02], [5.28, 9.5, 4.77], [4.87, 4.18, 4.14], [2.28, 4.79, 9.16], [4.29, 0.62, 6.07], [7.97, 3.52, 8.52], [3.07, 6.53, 4.95], [9.24, 6.79, 6.7], [1.65, 4.22, 5.16], [7.35, 3.57, 4.02], [6.6, 5.87, 2.91], [0.13, 1.43, 9.95], [0.37, 4.53, 7.41], [9.68, 0.43, 3.84], [6.97, 0.19, 0.33], [4.16, 9.16, 7.22], [1.6, 0.48, 7.86], [0.58, 6.62, 5.47], [6.37, 0.42, 3.0], [6.38, 10.17, 9.03], [7.18, 1.74, 6.51], [5.66, 8.9, 2.3], [6.38, 7.91, 7.82], [4.69, 4.22, 9.72], [10.74, 4.72, 9.88], [4.56, 0.42, 10.65], [10.92, 2.31, 6.22], [5.99, 2.5, 1.27], [2.73, 9.49, 5.19], [1.25, 5.76, 3.08], [6.25, 1.8, 9.15], [1.57, 0.49, 3.99], [7.73, 9.32, 4.02], [6.39, 5.72, 5.51], [2.86, 2.36, 9.93], [3.95, 6.68, 7.8], [10.79, 2.34, 2.19], [3.53, 3.25, 7.42], [8.72, 1.03, 8.45], [8.47, 1.62, 1.78]], "Si": [[1.71, 5.79, 4.6], [0.8, 5.34, 8.77], [9.91, 6.26, 5.37], [4.78, 7.99, 8.23], [1.18, 9.91, 4.55], [9.95, 0.96, 2.37], [7.42, 9.09, 8.32], [2.79, 0.73, 2.86], [7.5, 2.04, 8.03], [4.16, 10.05, 5.86], [7.31, 6.14, 1.47], [0.95, 0.18, 9.26], [1.67, 6.22, 1.55], [3.1, 1.03, 10.84], [6.0, 0.45, 9.97], [6.9, 1.25, 1.67], [0.23, 3.83, 5.95], [6.37, 4.83, 4.17], [3.43, 3.6, 8.97], [6.32, 9.76, 3.45]]}}, "density": {"method": "The volume that VASP's r²SCAN+rVV10 gave after the learned potential's quench.", "known_error": "It was 4% from the measured density (root mean square) in 45 oxide glasses and dense films.", "g_per_cm3": 2.86}, "thermal_conductivity": {"method": "Calculated by the harmonic theory of Allen and Feldman, in r²SCAN+rVV10 without spin, by our plane-wave PAW DFT code. That relaxed the cell's atoms again at its volume, to 0.003 eV/Å, and found its force constants by perturbation theory, at 500 eV and Γ. They were interpolated to 4×4×4 wavevectors, with the long-ranged forces of the Born charges. A mode's diffusivity sums its couplings to the others by the heat flux, and we gave that sum's delta function a Gaussian's standard deviation of 1.3 meV, which is four spacings of the lower half of the modes. The modes have Bose–Einstein statistics, and the structure is frozen at every temperature. Anharmonicity, the long free paths of sound waves, any electrons' heat and a film's interfaces are left out.", "known_error": "It usually reads low, and it failed its check on films. For about 55 bulk oxide glasses at room temperature, it gave a median 0.8 of the measured value, and 0.65 to 1.1 for eight in ten. About a quarter of those were measured as diffusivities, which we multiplied by our own heat capacities. For 19 oxide and nitride films the median was 0.8 too, but that range was 0.5 to 1.6, and it predicted the changes between one laboratory's films no better than assuming none. In–Zn and In–Ga–Zn oxides read 0.45 to 0.75, and no oxide of Hf or Zr could be checked. Other temperatures are nearly unchecked, and the cold values can be much lower still, as Si₃N₄'s was at 100 K.", "at_300_k_w_per_m_k": 0.822, "along_x_y_and_z_at_300_k_w_per_m_k": [0.844, 0.701, 0.92], "by_temperature_w_per_m_k": {"100 K": 0.462, "150 K": 0.616, "200 K": 0.713, "250 K": 0.776, "300 K": 0.822, "400 K": 0.881, "500 K": 0.916, "600 K": 0.939}}, "dielectric_response": {"method": "Perturbation theory in r²SCAN+rVV10 by our DFT code, on a shifted 2×2×2 mesh, with the ions' part from the harmonic modes at Γ. One soft mode can dominate that part in a cell.", "known_error": "These weren't themselves checked against measurements. In 356 oxide cells both constants were a median 2% above those of a method in VASP, whose static constant erred by about 25% against measured oxides. That one was 1.6 to 1.8 times too high for five of nine films with much La or Zr, and only 0.4 to 0.6 of the four highest measured constants, those of Nb₂O₅, SrTa₂O₆, LaLuO₃ and a bismuth borate.", "electronic_dielectric_constant": 2.71, "static_dielectric_constant": 8.41, "mean_born_charges_e": {"Ca": 2.35, "O": -1.79, "Si": 3.05}}, "run_times": ["r²SCAN+rVV10 relaxation, perturbation theory with a field and Allen–Feldman sums in our DFT code (98 atoms): 402 s on 16 vCPUs (AMD EPYC)."]}